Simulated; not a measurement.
{"formula": "Cs2PtU3O12", "space_group": "R-3m", "property": "relaxed structure and formation energy", "method": {"name": "r²SCAN", "program": "dft", "known_error": "On compounds of Pa to Cm in our tests, with or without rVV10, it missed over 50 measured formation enthalpies by 0.07 to 0.08 eV per atom and 147 volumes by 2.2% on average. Its competing phases and elements may have used any of our builds. Put on one zero, their energies agreed within 0.13 meV per atom in nine of ten, but about one magnetic run in fifty ended in another state."}, "notes": ["A learned potential took the relaxation's first steps, and DFT finished it. No distortion of lower symmetry was looked for, except any that an order of spins or orbitals brings, so the crystal may be unstable against one.", "The values with spin–orbit coupling rest on a further run, with no atom moved. All the others leave it out. With Pa to Cm we haven't tested the coupling's effect on the formation energy against measurement, and it can differ much between functionals and between programs.", "The hull is built from a list of measured and predicted phases of these elements, in the same method. Most of those were relaxed by a learned potential and then loosely by DFT, which in a few left the potential's cell as it was.", "In our tests the cohesive energies of 22 transition metals missed by 0.4 eV per atom on average, and a compound carries its elements' errors in proportion.", "In our tests the cohesive energies of Th to Cm missed by up to 1 eV per atom.", "A label such as O1 counts that element's sites, in the structure's order.", "The formation energy is relative to bcc Cs, fcc Pt, α-U and O₂ molecules.", "Our list of phases has no other structure of this formula, so none was compared.", "Uranium has no stable isotope, so this crystal is radioactive.", "Where empty 5f levels set the gap, that in r²SCAN can be far narrower than a hybrid functional's, and we haven't tested it against measurement.", "With spin–orbit coupling a gap in r²SCAN is usually too narrow, so it needn't be nearer the real one than the gap without."], "values": {"formation_energy_eV_per_atom": -2.694, "energy_above_hull_meV_per_atom": 0, "cohesive_energy_eV_per_atom": 5.89, "band_gap_eV": 1.49, "gap_is_direct": false, "least_direct_gap_eV": 1.51, "density_g_per_cm3": 7.0, "volume_Å3_per_atom": 18.02, "magnetic_order": "none", "formation_energy_with_spin_orbit_eV_per_atom": -2.746, "band_gap_with_spin_orbit_eV": 1.25, "least_direct_gap_with_spin_orbit_eV": 1.25, "dimensions_of_bonding": 3, "is_polar": false, "nearest_neighbours_Å": {"Pt–O": 1.98, "U–O": 2.0, "Cs–O": 3.36}, "neighbours": {"Cs": "9 O (3 at 3.36, 3 at 3.42 and 3 at 3.64 Å) [9 more O at 3.98 to 4.02 Å]", "Pt": "6 O at 1.98 Å [PtO₆ octahedron]", "U": "6 O (2 at 2.00 and 4 at 2.12 Å) [UO₆ octahedron]", "O1": "1 Pt at 1.98 Å, 1 U at 2.00 Å and 1 Cs at 3.42 Å", "O2": "2 U at 2.12 Å (137° apart) and 2 Cs at 3.36 and 3.64 Å"}, "shortest_distances_of_other_pairs_Å": {"Pt–U": 3.77, "U–U": 3.94}, "lowest_mixture_of_other_formulas": [{"formula": "Cs4U5O17", "space_group": "Pbcn", "share_of_atoms": 0.722, "formation_energy_eV_per_atom": -3.082}, {"formula": "PtO2", "space_group": "Pnnm", "share_of_atoms": 0.167, "formation_energy_eV_per_atom": -0.625, "structure_is_from": "the Materials Project"}, {"formula": "UO3", "space_group": "I4/mmm", "share_of_atoms": 0.111, "formation_energy_eV_per_atom": -3.24, "structure_is_from": "our own calculations"}], "energy_above_that_mixture_meV_per_atom": -4}, "structure": {"cell": {"a": 7.887, "c": 18.059}, "sites": [["Cs", "6c", 0, 0, 0.3716], ["Pt", "3a", 0, 0, 0], ["U", "9d", 0.5, 0, 0.5], ["O", "18h", 0.1201, 0.8799, 0.9385], ["O", "18h", 0.1267, 0.8733, 0.194]], "relaxed_in": "r²SCAN", "before_relaxation": {"source": "a calculated one from the Alexandria database", "space_group": "R-3m", "cell": {"a": 7.938, "c": 18.31}, "sites": [["Cs", "6c", 0, 0, 0.3718], ["Pt", "3a", 0, 0, 0], ["U", "9d", 0.5, 0, 0.5], ["O", "18h", 0.1205, 0.8795, 0.9379], ["O", "18h", 0.1264, 0.8736, 0.1935]]}}, "notes_on_the_results": {"notes": ["Through its 6 O, Pt shares corners with 6 U. Through its 6 O, U shares corners with 2 Pt and 4 U (U–O–U 137°). That count leaves out Cs.", "The relaxed crystal is itself among the listed phases, one from Alexandria.", "No moments survive from a start with parallel spins.", "The band gap is indirect, from the zone-boundary point k = (0, 0, 1.5) to Γ. The least direct gap lies at the zone-boundary point k = (0, 0, 1.5). Here k is in the reciprocal axes of the conventional cell."]}, "run_times": {"relaxation_and_ground_state": ["The learned potential PET-OMat, first guess at the structure, which DFT may not use (18 atoms): 11 s on 4 vCPUs (AMD EPYC).", "r²SCAN single point, 3 runs (18 atoms): from 16 s (3×3×3 k-mesh) to 30 s (5×5×5 k-mesh) on 4 vCPUs (Intel Xeon), summing to 68 s.", "r²SCAN relaxation (18 atoms, 3×3×3 k-mesh, 5 steps): 79 s on 4 vCPUs (Intel Xeon).", "r²SCAN single point with band energies (18 atoms, 3×3×3 k-mesh, bands at 50 k-points): 6 s on 16 vCPUs (AMD EPYC).", "r²SCAN single point with band energies (18 atoms, 3×3×3 k-mesh, bands at 13 k-points): 17 s on 4 vCPUs (Intel Xeon).", "r²SCAN+SOC single point with band energies, 2 runs (18 atoms, 3×3×3 k-mesh): 14 s (bands at 8 k-points) and 14 s (with a search for the band edges over many further k-points) on 16 vCPUs (Intel Xeon).", "Together these used 21 vCPU-minutes."]}}